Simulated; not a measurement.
{"formula": "Hf3GeO8", "space_group": "P-43m", "property": "point defect", "of": {"defect": "interstitial Ge"}, "method": {"name": "HSE06 supercell at one k-point, with the atoms held where r²SCAN left them after a search in PBEsol, and corrected for its size", "program": "VASP 6.6.1, with our DFT code for the band gap and the permittivities, and pydefect 0.10.1 for the correction", "known_error": "This sort of defect wasn't checked systematically, but donors' levels deeper than 0.1 eV were 0.3 eV from measured ones on average, and anion vacancies' 0.5 eV."}, "notes": ["VASP then ran HSE06 on seven of the defect's structures and on the perfect cell, with the atoms held. Those are the states that were stable in r²SCAN or might become so, and the hybrid hasn't tested any other charge. The valence-band top is the perfect cell's highest level, moved by r²SCAN's step from its k-point to the true top, and the gap of 6.1 eV is HSE06's by our DFT code. These values leave out spin–orbit coupling, which hardly changes the ground state's gap.", "Each charge's spin was chosen at a k-point that splits degenerate levels, and in PBEsol unless another came close there, so a higher one may be the true one. Only its likeliest places were calculated, so a lower one may have been missed. Only the nearest neighbours are listed, so longer bonds may be left out.", "The remaining notes are on the crystal's structure and ground state.", "The gap in r²SCAN is typically 20 to 30% too narrow, by our tests."], "caution": "Some of these results are doubtful; see the notes after them.", "structure": {"cell": {"a": 5.036}, "sites": [["Hf", "3c", 0, 0.5, 0.5], ["Ge", "1a", 0, 0, 0], ["O", "4e", 0.2043, 0.2043, 0.2043], ["O", "4e", 0.6997, 0.6997, 0.6997]], "relaxed_in": "r²SCAN", "starting_structure": "a calculated one from the Alexandria database"}, "values": {"host_band_gap_eV": 6.1, "stable_charges": [4, 2, 0, -1, -2], "transition_levels": [{"charges": "+4/+2", "above_valence_band_eV": 3.32, "below_conduction_band_eV": 2.78}, {"charges": "+2/0", "above_valence_band_eV": 3.63, "below_conduction_band_eV": 2.48}, {"charges": "0/-1", "above_valence_band_eV": 4.15, "below_conduction_band_eV": 1.96}, {"charges": "-1/-2", "above_valence_band_eV": 4.21, "below_conduction_band_eV": 1.89}]}, "ground_state": {"method": "r²SCAN", "program": "our DFT code", "energy_above_hull_meV_per_atom": 13, "magnetic_order": "none"}, "notes_on_the_results": {"notes": ["Charges from +4 to −2 were calculated, in a supercell of 96 atoms whose images lie 10.1 Å apart. There, at one mean-value k-point, away from Γ, VASP relaxed 26 defect structures with PBEsol, and then, with r²SCAN, the best at each charge that the defect held. A relaxation stops, often at its first step in the second functional, once it is predicted to gain under 4 meV more in the first or 8 meV in the second, and that gain is counted. One that runs out of steps may have up to 50 meV left. The size correction (after Kumagai and Oba) uses a static permittivity of 19.7.", "As the Fermi level rises through the gap, the defect's charge goes from +4 to +2, then 0, then −1, then −2. (+4/+2) lies 3.32 eV above the valence-band top and 2.78 eV below the conduction-band bottom. It takes more than one electron at once (negative U), and there the charge +3 lies 1.03 eV higher. (+2/0) lies 3.63 eV above the valence-band top and 2.48 eV below the conduction-band bottom. It takes more than one electron at once (negative U), and there the charge +1 lies 0.70 eV higher. (0/−1) lies 4.15 eV above the valence-band top and 1.96 eV below the conduction-band bottom. (−1/−2) lies 4.21 eV above the valence-band top and 1.89 eV below the conduction-band bottom.", "Counting from the valence-band top, the study from r²SCAN's energies, in the same gap, has (+4/+2) at 3.20 eV; (+2/0) at 3.64 eV; (0/−1) at 3.99 eV; (−1/−2) at 4.19 eV.", "At a charge of +2, it has 3 O at 1.88 to 2.10 Å. At a charge of 0, it has 4 O at 1.85 to 2.13 Å and 1 Ge at 2.20 Å, and one Ge atom has moved 0.7 Å away from it. At a charge of +4, it has 4 O at 1.74 Å. At a charge of −1, with one unpaired electron and 43% of the atoms' spin on one Ge, it has 1 O at 1.84 Å and 1 Ge at 2.16 Å, and one O atom has moved 1.6 Å away from it. At a charge of −2, it has 1 O at 1.87 Å and 1 Ge at 2.15 Å, and one O atom has moved 1.6 Å away from it.", "The charge −1 is stable by only 0.03 eV, which is within this method's error, so it may not be stable at all. HSE06 often makes so wide a gap too narrow, by a few tenths of an eV or, in the widest, by over 2 eV, so levels may lie further from one edge or both than is given, and one just inside the true gap may be missed.", "Another form of this crystal is 1 meV per atom lower, so this one may be unstable to a distortion that this supercell can't hold."]}, "run_times": {"this_property": ["Our DFT code, r²SCAN single point (12 atoms, 5×5×5 k-mesh): 7 s on 4 vCPUs (AMD EPYC).", "Our DFT code, HSE06 single point with band energies (12 atoms, 54 k-points, bands at 1 k-point): 20 s on 16 vCPUs (AMD EPYC).", "Our DFT code, r²SCAN single point with band energies (12 atoms, 128 k-points, bands at 4 k-points): 7 s on 4 vCPUs (AMD EPYC).", "Our DFT code, r²SCAN DFPT Γ-point phonons, permittivity and Born charges with their ground state (12 atoms, 5×5×5 k-mesh, further k-points of its own for the field's response): 22 s on 16 vCPUs (AMD EPYC).", "pydefect, finite-size charge corrections, 33 runs: 2 to 4 s each on 4 vCPUs, summing to 99 s.", "Its runs, timed or not, include those on the perfect crystal, and the semilocal search for the defect's structures."]}}